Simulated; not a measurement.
{"formula": "YMg5Ir2", "space_group": "Immm", "property": "relaxed structure and formation energy", "method": {"name": "r²SCAN", "program": "our DFT code", "known_error": "On alloys and other crystals with few anions or none in our tests, it missed measured formation enthalpies by 0.05 eV per atom and volumes by 1.5% on average. Its competing phases and elements may have used any of our builds. Put on one zero, their energies agreed within 0.13 meV per atom in nine of ten, but about one magnetic run in fifty ended in another state."}, "notes": ["A learned potential took the relaxation's first steps, and DFT finished it. No distortion of lower symmetry was looked for, except any that an order of spins or orbitals brings, so the crystal may be unstable against one.", "The values with spin–orbit coupling rest on a further run, with no atom moved. All the others leave it out. In our tests on six compounds, our DFT code and VASP differed by 0.01 eV per atom on average in the coupling's effect on the formation energy.", "The hull is built from a list of measured and predicted phases of these elements, in the same method. Most of those were relaxed by a learned potential and then loosely by DFT, which in a few left the potential's cell as it was.", "In our tests the cohesive energies of 22 transition metals missed by 0.4 eV per atom on average, and a compound carries its elements' errors in proportion.", "The states at the Fermi level are averaged over about 0.1 eV.", "A label such as Mg1 counts that element's sites, in the structure's order.", "The formation energy is relative to hcp Y (ferromagnetic in r²SCAN, unlike the real metal; the moments lower that metal by about 40 meV per Y atom), hcp Mg and fcc Ir.", "Our list of phases has no other structure of this formula, so none was compared."], "values": {"formation_energy_eV_per_atom": -0.385, "energy_above_hull_meV_per_atom": 68, "cohesive_energy_eV_per_atom": 3.75, "band_gap_eV": 0.0, "states_at_fermi_level_per_eV_per_atom": 0.37, "unenhanced_sommerfeld_coefficient_mJ_per_K2_per_mol_of_atoms": 0.86, "density_g_per_cm3": 6.05, "volume_Å3_per_atom": 20.39, "magnetic_order": "none", "formation_energy_with_spin_orbit_eV_per_atom": -0.369, "band_gap_with_spin_orbit_eV": 0.0, "states_at_fermi_level_with_spin_orbit_per_eV_per_atom": 0.34, "dimensions_of_bonding": 3, "is_polar": false, "nearest_neighbours_Å": {"Mg–Ir": 2.61, "Y–Ir": 2.99}, "neighbours": {"Y": "4 Ir at 2.99 Å and 12 Mg (4 at 3.46 and 8 at 3.73 Å)", "Mg1": "2 Ir at 2.61 Å (180° apart) and 8 Mg at 3.03 Å", "Mg2": "3 Ir (1 at 2.67 and 2 at 2.75 Å), 6 Mg at 2.82 to 3.24 Å and 3 Y (1 at 3.46 and 2 at 3.73 Å)", "Ir": "7 Mg (1 at 2.61, 2 at 2.67 and 4 at 2.75 Å) and 2 Y at 2.99 Å"}, "lowest_mixture_of_other_formulas": [{"formula": "YMgIr", "space_group": "Pnma", "share_of_atoms": 0.375, "formation_energy_eV_per_atom": -0.714, "structure_is_from": "OQMD"}, {"formula": "Mg3Ir", "space_group": "P6_3cm", "share_of_atoms": 0.348, "formation_energy_eV_per_atom": -0.35, "structure_is_from": "the Materials Project"}, {"formula": "Mg44Ir7", "space_group": "F-43m", "share_of_atoms": 0.277, "formation_energy_eV_per_atom": -0.228, "structure_is_from": "the Materials Project"}], "energy_above_that_mixture_meV_per_atom": 68}, "structure": {"cell": {"a": 4.185, "b": 8.215, "c": 9.491}, "sites": [["Y", "2a", 0, 0, 0], ["Mg", "2d", 0.5, 0, 0.5], ["Mg", "8l", 0, 0.1805, 0.3291], ["Ir", "4j", 0.5, 0, 0.2247]], "relaxed_in": "r²SCAN", "before_relaxation": {"source": "a calculated one from the Alexandria database", "space_group": "Immm", "cell": {"a": 4.201, "b": 8.296, "c": 9.552}, "sites": [["Y", "2a", 0, 0, 0], ["Mg", "2d", 0.5, 0, 0.5], ["Mg", "8l", 0, 0.1808, 0.3292], ["Ir", "4j", 0.5, 0, 0.2243]]}}, "notes_on_the_results": {"notes": ["No lower state came from starting with parallel or opposed spins."]}, "run_times": {"relaxation_and_ground_state": ["The learned potential PET-MAD, first guess at the structure, which DFT may not use (8 atoms): 9 s on 4 vCPUs (Intel Xeon).", "Our DFT code, r²SCAN single point, 7 runs (8 atoms): from 8 s (72 k-points, spin-polarised) to 21 s (288 k-points, spin-polarised, light settings) on 4 vCPUs (AMD EPYC), summing to 1.7 min.", "Our DFT code, r²SCAN single point, 4 runs (16 atoms, 144 k-points, spin-polarised, light settings): 11 to 16 s each on 16 vCPUs (AMD EPYC), summing to 53 s.", "Our DFT code, r²SCAN relaxation, 2 runs (8 atoms): 9 s (288 k-points, 5 steps) and 12 s (576 k-points, 4 steps) on 16 vCPUs (AMD EPYC).", "Our DFT code, r²SCAN single point with band energies (8 atoms, 320 k-points, bands at 218 k-points): 6 s on 16 vCPUs (AMD EPYC).", "Our DFT code, r²SCAN single point with density of states (8 atoms, 135 k-points, 1,080-point k-mesh for the density of states): 8 s on 16 vCPUs (AMD EPYC).", "Our DFT code, r²SCAN+SOC single point with density of states (8 atoms, 135 k-points, 1,080-point k-mesh for the density of states): 18 s on 16 vCPUs (AMD EPYC).", "Together these used 36 vCPU-minutes."]}}